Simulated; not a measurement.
{"formula": "Nb6GaSb", "space_group": "Pm-3", "property": "relaxed structure and formation energy", "method": {"name": "r²SCAN", "program": "dft", "known_error": "On alloys and other crystals with few anions or none in our tests, it missed measured formation enthalpies by 0.05 eV per atom and volumes by 1.5% on average. Its competing phases and elements may have used any of our builds. Put on one zero, their energies agreed within 0.13 meV per atom in nine of ten, but about one magnetic run in fifty ended in another state."}, "notes": ["A learned potential took the relaxation's first steps, and DFT finished it. No distortion of lower symmetry was looked for, except any that an order of spins or orbitals brings, so the crystal may be unstable against one.", "The values with spin–orbit coupling rest on a further run, with no atom moved and the spins started along c. All the others leave it out.", "The hull is built from a list of measured and predicted phases of these elements, in the same method. Most of those were relaxed by a learned potential and then loosely by DFT, which in a few left the potential's cell as it was.", "In our tests the cohesive energies of 22 transition metals missed by 0.4 eV per atom on average, and a compound carries its elements' errors in proportion.", "The states at the Fermi level are averaged over about 0.1 eV.", "The formation energy is relative to bcc Nb, α-Ga and rhombohedral Sb.", "Our list of phases has no other structure of this formula, so none was compared.", "The relaxed crystal is itself among the listed phases, one from the Materials Project."], "caution": "Some of these results are doubtful; see the notes after them.", "values": {"formation_energy_eV_per_atom": -0.279, "energy_above_hull_meV_per_atom": 43, "cohesive_energy_eV_per_atom": 5.78, "band_gap_eV": 0.0, "states_at_fermi_level_per_eV_per_atom": 1.2, "unenhanced_sommerfeld_coefficient_mJ_per_K2_per_mol_of_atoms": 2.83, "density_g_per_cm3": 8.7, "volume_Å3_per_atom": 17.86, "magnetic_order": "ferromagnetic", "kind_of_order_is_decided_in_this_method": false, "net_moment_μB_per_formula_unit": 1.0, "formation_energy_with_spin_orbit_eV_per_atom": -0.279, "band_gap_with_spin_orbit_eV": 0.0, "dimensions_of_bonding": 3, "is_polar": false, "nearest_neighbours_Å": {"Nb–Nb": 2.6, "Nb–Ga": 2.92, "Nb–Sb": 2.93}, "neighbours": {"Nb": "10 Nb (1 at 2.60, 1 at 2.63 and 8 at 3.20 Å), 2 Ga at 2.92 Å and 2 Sb at 2.93 Å", "Ga": "12 Nb at 2.92 Å [icosahedron]", "Sb": "12 Nb at 2.93 Å [icosahedron]"}, "lowest_mixture_of_other_formulas": [{"formula": "Nb3Sb", "space_group": "Pm-3n", "share_of_atoms": 0.5, "formation_energy_eV_per_atom": -0.364, "structure_is_from": "the Materials Project"}, {"formula": "Nb3Ga2", "space_group": "P4/mbm", "share_of_atoms": 0.312, "formation_energy_eV_per_atom": -0.449, "structure_is_from": "the Materials Project"}, {"formula": "Nb", "share_of_atoms": 0.188}], "energy_above_that_mixture_meV_per_atom": 43}, "structure": {"cell": {"a": 5.228}, "sites": [["Nb", "6f", 0.2487, 0, 0.5], ["Ga", "1a", 0, 0, 0], ["Sb", "1b", 0.5, 0.5, 0.5]], "relaxed_in": "r²SCAN", "before_relaxation": {"source": "a calculated one from the Materials Project", "space_group": "Pm-3", "cell": {"a": 5.259}, "sites": [["Nb", "6f", 0.2512, 0, 0.5], ["Ga", "1a", 0, 0, 0], ["Sb", "1b", 0.5, 0.5, 0.5]]}}, "notes_on_the_results": {"notes": ["The magnetic order is undecided, since the lowest states are too close to rank with confidence. DFT often gives a metal weak moments that the real one lacks, so this one's may not be real.", "Its states at the Fermi level have no value with spin–orbit coupling, since the ground state and the further runs with it and without it don't all have the same net moment, which may or may not be the coupling's doing."]}, "run_times": {"relaxation_and_ground_state": ["The learned potential PET-MAD, first guess at the structure, which DFT may not use (8 atoms): 15 s on 4 vCPUs (AMD EPYC).", "r²SCAN single point, 8 runs (8 atoms): from 5 s (54 k-points, spin-polarised) to 20 s (686 k-points, spin-polarised) on 4 vCPUs (AMD EPYC), summing to 78 s.", "r²SCAN single point, 3 runs (16 atoms, spin-polarised, light settings): from 9 s (5×5×5 k-mesh) to 17 s (128 k-points) on 16 vCPUs (AMD EPYC), summing to 35 s.", "r²SCAN relaxation (8 atoms, 250 k-points, spin-polarised, 6 steps): 12 s on 16 vCPUs (AMD EPYC).", "r²SCAN single point with band energies (8 atoms, 686 k-points, bands at 100 k-points, spin-polarised): 11 s on 16 vCPUs (AMD EPYC).", "r²SCAN single point with density of states, 2 runs (8 atoms, 128 k-points, 1,024-point k-mesh for the density of states, spin-polarised): 23 to 27 s each on 4 vCPUs (AMD EPYC).", "r²SCAN+SOC single point with density of states (8 atoms, 128 k-points, 1,024-point k-mesh for the density of states): 39 s on 16 vCPUs (AMD EPYC).", "Together these used 35 vCPU-minutes."]}}